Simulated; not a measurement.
{"formula": "TiRuSn", "space_group": "Pnma", "property": "plasma frequency and Fermi velocity", "method": {"name": "r²SCAN", "program": "The DFT code and BoltzTraP2 26.3.1", "known_error": "In our tests on 28 metals, its plasma frequencies missed the measured ones by 13% in the median and were mostly too high, most of all in the magnets Fe and FeSn, at 1.7 and 2.6 times the measured."}, "notes": ["BoltzTraP2 interpolated the bands from 470 irreducible k-points. The sums over the Fermi surface are at 300 K, without spin–orbit coupling. The plasma frequency is Drude's, unscreened. All electrons are taken to have one mean free path λ, which isn't calculated. Correlations that make electrons heavier are left out.", "These are the figures of the magnetic order that is given, and can change much with that order.", "The remaining notes are on the crystal's structure and ground state.", "r²SCAN puts grey tin, the reference for Sn, about 0.1 eV per atom too far below white tin, the metal (against the real difference in Mehl et al., arXiv:2010.07168). So a metal's formation energy can be about 0.1 eV too high for each Sn atom, as our fit to measured intermetallics also finds, with a wide scatter. That changes its energy above the hull only where elemental Sn is a competing phase."], "caution": "The crystal's structure or ground state is in some doubt; see the notes after the results.", "values": {"plasma_frequency_eV": 3.1, "rms_fermi_velocity_1e5_m_per_s": 3.83, "resistivity_times_mean_free_path_1e-16_ohm_m2": 20.4, "lowest_plasma_frequency_eV": 2.47, "highest_plasma_frequency_eV": 3.85, "resistivity_times_mean_free_path_along_best_axis_1e-16_ohm_m2": 13.4, "resistivity_times_mean_free_path_along_worst_axis_1e-16_ohm_m2": 30.7, "spin_polarisation_of_current_percent": 9}, "structure": {"cell": {"a": 5.624, "b": 4.483, "c": 7.954}, "sites": [["Ti", "4c", 0.0224, 0.25, 0.2678], ["Ru", "4c", 0.1833, 0.25, 0.567], ["Sn", "4c", 0.1855, 0.25, 0.9091]], "relaxed_in": "r²SCAN", "starting_structure": "a guess, made by putting other elements into a known structure and scaling its cell"}, "ground_state": {"method": "r²SCAN", "program": "dft", "energy_above_hull_meV_per_atom": 153, "magnetic_order": "ferromagnetic"}, "notes_on_the_results": {"notes": ["The plasma frequency is 3.85 eV along a, 2.80 along b and 2.47 along c, with a root mean square of 3.10.", "The resistivity times λ is 13.4 × 10⁻¹⁶ Ω m² along a, 24.9 along b and 30.7 along c, with a harmonic mean of 20.4.", "The mean plasma frequency is 2.28 eV for the majority spin and 2.09 eV for the minority spin, which add in squares. In these sums the two spins have 0.20 and 0.21 states per eV and atom, with root-mean-square velocities of 4.05 and 3.62 × 10⁵ m/s. With one relaxation time, the current's spin polarisation is 9%, in favour of the majority spin.", "The remaining notes are on the crystal's structure and ground state.", "The crystal's relaxation moved far from the starting structure.", "DFT often gives a metal weak moments that the real one lacks, so this one's may not be real."]}, "run_times": {"this_property": ["r²SCAN single point with band energies, 5 runs (12 atoms, 576 k-points, spin-polarised): from 31 s (bands at 80 k-points) to 72 s (bands at 320 k-points) on 16 vCPUs (AMD EPYC), summing to 4.2 min.", "BoltzTraP2, band interpolation and Boltzmann transport, 3 runs (12 atoms): from 4 s (17 bands, 192 irreducible k-points) to 5 s (17 bands, 470 irreducible k-points) on 4 vCPUs (AMD EPYC), summing to 14 s.", "Together these used 68 vCPU-minutes."]}}